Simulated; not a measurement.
{"material": "amorphous Hf₅₄La₄₆ oxide", "family": "amorphous high-κ oxides", "design": {"base": "Hf", "second": "La", "second_percent": 46, "third": null, "third_percent": 0, "fourth": null, "fourth_percent": 0, "nitrogen": 0}, "nominal_atomic_percent": {"Hf": 19.49, "La": 16.61, "O": 63.9}, "method": "One cell of this glass, which learned potentials quenched from the melt and DFT then relaxed. One cell's values scatter about the glass's. Springs kept the hot anions from pairing. So fast a quench leaves more disorder than a real glass has, and the composition may really crystallise or unmix. VASP then calculated the cells in r²SCAN+rVV10 at one k-point, without spin. A cell counts as relaxed if no force is over 0.15 eV/Å. A learned potential proposes how the ions follow a strain or a field, and directions in which it slides are pinned. That can leave one cell's modulus a fifth too high. The moduli are Voigt's averages, an upper bound. Neighbours are counted within 1.32 times the cation's usual distance to its three nearest anions, and their means are over the cations. The mean bond length averages each kind of bond's median. The formation energy is from the elements' crystals and molecules, whose runs had their own cutoff and k-meshes, with no correction. The electrons' responses are plain r²SCAN's. The spectrum is of independent electrons on a finer mesh, with the empty bands raised by HSE06's shift. Tauc's line is fitted where α is 30,000 to 200,000 per cm, and no gap is given where it ends well below the cells' lowest transitions. The index is at 633 nm, from ε∞ in a finite field, with that spectrum's dispersion.", "check_against_measurements": {"summary": "Against measurements on dense films and bulk glasses of oxides and oxynitrides, this method's mean error, and its root-mean-square error in a change, were: density 1% low and 5% (45 cases); Young's modulus 18% low and 21% (29 cases); index 1% high and 3% (34 cases); dielectric constant κ 3% low and 37% (76 cases); Tauc gap 13% low and 23% (31 cases, and 1 with no value). Over amorphous materials of all sorts, they were 1% high and 2% for 50 bond lengths, and 1% high and 13% for 53 coordination numbers. No formation energy or thermal conductivity was compared.", "properties": {"density": {"bar": "met", "least_change_taken_as_resolved": "12%"}, "Young's modulus": {"bar": "missed, with an error in a change of 21% (23% among films), against a bar of 11% and 64% for predicting no change", "least_change_taken_as_resolved": "26%"}, "refractive index": {"bar": "missed, with an error in a change of 4.1% among films, against a bar of 3.5% and 19% for predicting no change", "least_change_taken_as_resolved": "7%"}, "dielectric constant κ": {"bar": "missed, with an error in a change of 37% (45% among films), against a bar of 15% and 90% for predicting no change", "least_change_taken_as_resolved": "57%"}, "Tauc gap": {"bar": "missed, with an error in a change of 23%, against a bar of 9% and 39% for predicting no change", "least_change_taken_as_resolved": "26%"}, "mean bond length": {"bar": "missed, with an error in a change of 2.7% among films, against a bar of 2% and 22% for predicting no change", "least_change_taken_as_resolved": "4%"}, "mean coordination number": {"bar": "missed, with an error in a change of 13% (15% among films), against a bar of 10% and 69% for predicting no change", "least_change_taken_as_resolved": "17%"}}}, "known_limit": "In the comparison with measurements, five of nine films with much La or Zr had a calculated κ of 1.6 to 1.8 times the measured one, though two of LaLuO₃ had a third too little. So a rise in κ that comes from adding either may not be real.", "atoms_in_the_cell": {"Hf": 19, "La": 16, "O": 62}, "density_g_per_cm3": 7.884, "youngs_modulus_gpa": 110.649, "mean_coordination": 6.629, "mean_bond_length_angstrom": 2.293, "formation_energy_ev_per_atom": -3.786, "static_dielectric_constant": 22.233, "refractive_index": 2.065, "tauc_gap_ev": 5.515, "bulk_modulus_gpa": 104.336, "shear_modulus_gpa": 41.81, "electronic_dielectric_constant": 4.142, "hse06_gap_between_levels_at_gamma_ev": 5.371, "failures": [], "structure_from_the_learned_potential": {"cubic_cell_side_angstrom": 11.191, "positions_angstrom": {"Hf": [[3.969, 6.406, 3.099], [0.598, 7.173, 8.323], [3.27, 1.237, 0.657], [3.788, 1.475, 4.306], [8.394, 6.864, 7.465], [6.506, 0.827, 5.935], [9.819, 8.5, 11.026], [10.317, 8.334, 5.194], [9.987, 4.621, 5.22], [9.664, 0.946, 4.907], [6.682, 1.485, 2.616], [4.495, 9.504, 2.302], [1.667, 0.737, 6.847], [2.29, 7.693, 5.378], [2.495, 4.38, 6.191], [5.572, 8.17, 5.229], [4.646, 10.2, 7.642], [7.055, 4.96, 9.634], [10.314, 5.198, 10.527]], "La": [[2.11, 6.193, 0.155], [9.946, 1.369, 0.613], [5.993, 4.457, 5.376], [4.655, 2.417, 8.429], [8.215, 9.528, 2.726], [1.284, 3.848, 2.954], [6.321, 7.899, 10.95], [1.984, 10.131, 9.966], [5.182, 3.978, 1.002], [6.641, 0.183, 10.494], [9.727, 10.467, 8.207], [1.218, 2.817, 9.681], [4.308, 6.757, 8.198], [8.591, 2.493, 8.077], [0.901, 10.601, 2.967], [8.284, 5.692, 2.544]], "O": [[9.821, 6.762, 9.12], [6.524, 2.634, 6.881], [2.295, 7.613, 9.409], [8.387, 0.545, 6.653], [4.917, 0.043, 3.336], [5.309, 1.563, 1.072], [4.309, 0.917, 6.32], [9.12, 7.571, 3.846], [10.667, 1.351, 3.14], [6.155, 8.461, 3.348], [6.556, 3.028, 9.778], [8.305, 5.23, 11.123], [2.652, 10.467, 7.748], [3.859, 0.479, 10.004], [2.102, 0.472, 4.826], [6.069, 0.379, 8.186], [0.525, 4.322, 0.61], [3.949, 8.467, 6.585], [2.834, 1.947, 2.538], [10.097, 3.277, 9.891], [5.716, 5.466, 2.814], [9.496, 2.777, 5.795], [0.749, 3.924, 5.38], [6.008, 9.972, 6.059], [10.169, 6.318, 6.355], [0.676, 0.678, 8.718], [1.231, 1.101, 0.237], [11.013, 0.322, 6.27], [7.968, 0.479, 1.4], [5.942, 9.801, 0.965], [2.237, 2.661, 7.398], [9.086, 8.673, 6.827], [0.902, 8.539, 4.14], [2.919, 10.406, 1.351], [8.822, 0.831, 9.815], [3.637, 8.469, 3.934], [11.165, 8.957, 9.425], [2.17, 6.017, 4.206], [3.477, 3.489, 4.728], [3.997, 7.616, 1.409], [10.344, 4.764, 3.286], [9.951, 10.12, 4.266], [7.287, 3.25, 2.099], [8.12, 4.809, 7.909], [3.325, 3.054, 10.822], [6.758, 6.98, 6.268], [8.331, 7.802, 1.089], [11.058, 6.906, 0.336], [7.743, 0.542, 4.166], [5.234, 5.593, 10.398], [10.395, 9.98, 1.051], [4.497, 6.37, 5.133], [4.322, 4.528, 7.369], [6.914, 6.886, 8.897], [8.074, 4.971, 4.722], [0.748, 8.362, 6.668], [8.247, 9.3, 10.014], [2.145, 6.258, 6.98], [5.787, 2.202, 4.383], [3.14, 5.012, 1.884], [4.966, 8.998, 9.189], [0.847, 5.313, 9.305]]}}, "structure_relaxed_by_dft": {"cubic_cell_side_angstrom": 11.164, "positions_angstrom": {"Hf": [[3.947, 6.364, 3.098], [0.592, 7.15, 8.283], [3.243, 1.252, 0.649], [3.77, 1.455, 4.299], [8.374, 6.852, 7.432], [6.491, 0.813, 5.914], [9.806, 8.47, 10.998], [10.316, 8.342, 5.169], [9.979, 4.617, 5.225], [9.642, 0.949, 4.893], [6.667, 1.49, 2.607], [4.484, 9.465, 2.288], [1.657, 0.736, 6.842], [2.293, 7.678, 5.368], [2.503, 4.397, 6.142], [5.55, 8.16, 5.208], [4.632, 10.178, 7.617], [7.05, 4.948, 9.602], [10.29, 5.192, 10.515]], "La": [[2.139, 6.137, 0.125], [9.917, 1.399, 0.608], [5.977, 4.439, 5.365], [4.628, 2.406, 8.403], [8.202, 9.517, 2.7], [1.25, 3.789, 2.94], [6.317, 7.874, 10.935], [1.979, 10.09, 9.962], [5.192, 3.981, 0.977], [6.622, 0.181, 10.45], [9.72, 10.437, 8.185], [1.195, 2.821, 9.641], [4.323, 6.749, 8.163], [8.561, 2.477, 8.045], [0.921, 10.606, 2.93], [8.255, 5.69, 2.565]], "O": [[9.783, 6.75, 9.112], [6.498, 2.626, 6.857], [2.298, 7.585, 9.386], [8.369, 0.536, 6.625], [4.899, 0.02, 3.339], [5.268, 1.588, 1.102], [4.29, 0.903, 6.314], [9.096, 7.566, 3.854], [10.655, 1.396, 3.133], [6.151, 8.431, 3.329], [6.515, 3.028, 9.781], [8.273, 5.22, 11.112], [2.643, 10.441, 7.746], [3.865, 0.496, 9.985], [2.099, 0.436, 4.832], [6.07, 0.382, 8.15], [0.491, 4.265, 0.608], [3.932, 8.469, 6.564], [2.762, 1.868, 2.554], [10.044, 3.287, 9.843], [5.703, 5.443, 2.83], [9.477, 2.776, 5.789], [0.749, 3.901, 5.366], [5.995, 9.948, 6.032], [10.195, 6.306, 6.381], [0.663, 0.675, 8.701], [1.214, 1.1, 0.239], [10.98, 0.325, 6.257], [7.956, 0.484, 1.401], [5.943, 9.784, 0.973], [2.223, 2.668, 7.371], [9.068, 8.652, 6.804], [0.916, 8.515, 4.102], [2.914, 10.366, 1.314], [8.796, 0.834, 9.784], [3.642, 8.441, 3.924], [11.146, 8.922, 9.398], [2.156, 5.974, 4.228], [3.48, 3.475, 4.687], [3.985, 7.578, 1.403], [10.293, 4.741, 3.286], [9.945, 10.115, 4.248], [7.292, 3.251, 2.102], [8.099, 4.798, 7.879], [3.294, 3.069, 10.799], [6.705, 6.97, 6.281], [8.328, 7.771, 1.084], [11.065, 6.886, 0.336], [7.729, 0.538, 4.147], [5.219, 5.598, 10.364], [10.392, 9.963, 1.036], [4.448, 6.356, 5.147], [4.307, 4.522, 7.352], [6.914, 6.87, 8.881], [8.064, 5.006, 4.771], [0.759, 8.372, 6.648], [8.241, 9.282, 9.992], [2.133, 6.253, 6.971], [5.768, 2.187, 4.367], [3.13, 4.966, 1.889], [4.967, 8.991, 9.175], [0.835, 5.285, 9.27]]}}, "run_times": ["melt and quench on the learned potential PET-MAD-S 1.6 (with VASP's single points, to correct its pressure), 6 runs (97 atoms): 4,872 to 12,311 s each on 4 vCPUs (AMD EPYC, Intel Xeon).", "r²SCAN+rVV10 relaxation in VASP, 6 runs (97 atoms): 567 to 5,102 s each on 16 vCPUs (AMD EPYC, Intel Xeon).", "r²SCAN response to a field in VASP, 4 runs (97 atoms): 1,496 to 4,645 s each on 16 vCPUs (AMD EPYC, Intel Xeon).", "r²SCAN+rVV10 force constants in VASP, 4 runs (97 atoms): 1,140 to 1,672 s each on 16 vCPUs (AMD EPYC, Intel Xeon).", "r²SCAN+rVV10 elastic constants in VASP, 6 runs (97 atoms): 1,439 to 3,985 s each on 16 vCPUs (AMD EPYC, Intel Xeon).", "HSE06 levels in VASP, 4 runs (97 atoms): 322 to 660 s each on 16 vCPUs (AMD EPYC, Intel Xeon).", "r²SCAN optical spectrum in VASP, 4 runs (97 atoms): 1,257 to 1,383 s each on 16 vCPUs (AMD EPYC)."]}